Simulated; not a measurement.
{"formula": "Ca2TaNbN4", "space_group": "P2/m", "property": "band gap", "method": {"name": "HSE06, without phonons or spin–orbit coupling, but for the values that name the coupling", "program": "dft", "known_error": "In our tests HSE06 closed several narrow gaps, of up to 0.3 eV, and an optical one of 0.75 eV. A zero can also be false where the real crystal has a lower symmetry."}, "notes": ["The calculation keeps the crystal's symmetry, so it could miss a gap that needs orbitals or charges to order, or atoms to pair."], "structure": {"cell": {"a": 5.494, "b": 3.167, "c": 5.84, "beta": 108.27}, "sites": [["Ca", "1a", 0, 0, 0], ["Ca", "1e", 0.5, 0.5, 0], ["Ta", "1f", 0, 0.5, 0.5], ["Nb", "1g", 0.5, 0, 0.5], ["N", "2m", 0.2332, 0, 0.7127], ["N", "2n", 0.2578, 0.5, 0.2859]], "relaxed_in": "r²SCAN", "starting_structure": "a calculated one from the Alexandria database"}, "values": {"band_gap_eV": 0.0, "band_gap_with_spin_orbit_eV": 0.0}, "ground_state": {"method": "r²SCAN", "program": "dft", "energy_above_hull_meV_per_atom": 36, "band_gap_eV": 0.0, "band_gap_with_spin_orbit_eV": 0.0, "magnetic_order": "none"}, "notes_on_the_results": {"notes": ["When HSE06 is made self-consistent with spin–orbit coupling, there is still no gap."]}, "run_times": {"this_property": ["HSE06 single point with band energies (8 atoms, 150 k-points, bands at 11 k-points): 14 s on 16 vCPUs (AMD EPYC).", "HSE06 single point (8 atoms, 150 k-points): 13 s on 16 vCPUs (AMD EPYC).", "r²SCAN+SOC single point with band energies (8 atoms, 280 k-points, with a search for the band edges over many further k-points): 10 s on 16 vCPUs (AMD EPYC).", "HSE06+SOC single point with band energies (8 atoms, 150 k-points, bands at 1 k-point): 55 s on 16 vCPUs (AMD EPYC).", "Together these used 25 vCPU-minutes."]}}